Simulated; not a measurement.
{"formula": "Rb4MnSbCl12", "space_group": "P4/mmm", "property": "effective masses", "method": {"name": "r²SCAN+U+rVV10 without spin–orbit coupling or phonons, as the bare bands' conductivity masses, averaged over each edge's carriers at 300 K", "program": "The DFT code and BoltzTraP2 26.3.1"}, "notes": ["A carrier's mass is the harmonic mean over directions.", "The distance to the next band is the least at one k-point, among the states within 0.1 eV of the edge.", "The moments are held in their order, which a real crystal may have lost at 300 K. Another order, even of nearly the same energy, can halve or double a heavy mass.", "Values are capped at 50 mₑ. A heavier mass is only rough, and the interpolation's noise can make it far too light.", "The calculated cell is nearly 8 copies of a smaller one. That folds the bands, so the next band can be the same one, brought from another wavevector.", "These masses can depend strongly on the U, and with the same U two codes differed by a quarter in one of our tests. Real carriers in such a crystal may hop as small polarons, which are left out.", "The remaining notes are on the crystal's structure and ground state.", "In our tests on five chlorides and bromides, the gap in r²SCAN with a U was up to 1.5 eV too narrow.", "r²SCAN+U+rVV10 can choose the wrong magnetic order, or give one to a crystal that really has none."], "caution": "Some of these results are doubtful; see the notes after them.", "values": {"electron_mass_mₑ": 1.3, "electron_masses_by_direction_mₑ": {"in the ab plane": 1.1, "along c": 2.0}, "electron_density_of_states_mass_mₑ": 1.2, "effective_density_of_conduction_states_at_300_K_per_cm3": 3.1e+19, "distance_to_the_next_conduction_band_of_its_spin_eV": 0.25, "hole_mass_mₑ": 7.0, "hole_masses_by_direction_mₑ": {"in the ab plane": 4.8, "along c": "over 50"}, "hole_density_of_states_mass_mₑ": 5.4, "effective_density_of_valence_states_at_300_K_per_cm3": 3.2e+20, "distance_to_the_next_valence_band_of_its_spin_eV": 0.75}, "structure": {"cell": {"a": 7.124, "c": 9.708}, "sites": [["Rb", "4i", 0, 0.5, 0.2206], ["Mn", "1a", 0, 0, 0], ["Sb", "1d", 0.5, 0.5, 0.5], ["Cl", "2g", 0, 0, 0.2369], ["Cl", "2h", 0.5, 0.5, 0.2553], ["Cl", "4j", 0.2433, 0.2433, 0], ["Cl", "4k", 0.2613, 0.2613, 0.5]], "relaxed_in": "r²SCAN+U+rVV10 (U = 1.7 eV on Mn)", "starting_structure": "a guess, made by putting other elements into another crystal's structure, and relaxing or resizing it with learned potentials"}, "ground_state": {"method": "r²SCAN+U+rVV10", "program": "dft", "energy_above_hull_meV_per_atom": 0, "magnetic_order": "antiferromagnetic"}, "notes_on_the_results": {"notes": ["Holes: 4.83 mₑ in the ab plane and 83 along c, with a harmonic mean of 7.04. Their density-of-states mass, with all bands and valleys, is 5.42 mₑ. At the edge's own wavevector, the next band of its spin lies 1.08 eV lower. Among the states within 0.1 eV of the edge, that vertical distance falls to about 0.75 eV.", "The gap of these bands, 0.19 eV, is well under HSE06's, 1.01, but HSE06 can overstate the gaps of such compounds, so either may be the nearer.", "The real crystal may be a metal, without these band edges.", "The remaining notes are on the crystal's structure and ground state.", "The ground state's band edges weren't searched for again with spin–orbit coupling, so its gap with that may be too wide."], "on_the_method": {"known_error": "We have no test on magnets or on bands as narrow as its holes', whose masses depend strongly on the functional and the U, and whose real carriers often hop as small polarons."}}, "run_times": {"this_property": ["r²SCAN+U+rVV10 single point with band energies, 5 runs (36 atoms, 250 k-points, spin-polarised): from 97 s (bands at 12 k-points) to 7.2 min (bands at 320 k-points) on 16 vCPUs (Intel Xeon), summing to 26 min.", "BoltzTraP2, band interpolation and Boltzmann transport (36 atoms, 8 bands, 123 irreducible k-points): 3 s on 4 vCPUs (AMD EPYC).", "Together these used 6.9 vCPU-hours."]}}